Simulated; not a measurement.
{"formula": "Al2W3O12", "space_group": "Pbcn", "property": "the elastic constants, and the bulk, shear and Young's moduli, in HSE06", "method": {"name": "small strains in HSE06, starting from the crystal as relaxed in HSE06", "program": "dft", "run_in": "HSE06", "as_run": ["The DFT code strained the relaxed crystal in HSE06. Its stresses are corrected for a coarse k-mesh by runs of r²SCAN."], "by_quantity": ["bulk modulus: HSE06, Hill's mean"], "in_general": "The crystal is relaxed in HSE06, with D3 dispersion if its ground state is in HSE06+D3 or has layers, chains or molecules, and strained slightly along each independent direction, in its magnetic order. Each cell's atoms are relaxed on a coarse k-mesh, and r²SCAN's change of stress on a fine one corrects for that, except in magnetic, correlated or nearly gapless insulators. The moduli are Hill's means at 0 K. The DFT code relaxes the crystal and each strained cell's atoms, and gives the stresses. Our own scripts combine them and fit the constants."}, "notes": ["The DFT code strained the relaxed crystal in HSE06. Its stresses are corrected for a coarse k-mesh by runs of r²SCAN."], "structure": {"cell": {"a": 12.705, "b": 9.088, "c": 9.171}, "sites": [["Al", "8d", 0.1184, 0.2502, 0.033], ["W", "4c", 0, 0.5263, 0.25], ["W", "8d", 0.1445, 0.1068, 0.3845], ["O", "8d", 0.0228, 0.1847, 0.4339], ["O", "8d", 0.0682, 0.3623, 0.8753], ["O", "8d", 0.0916, 0.4134, 0.1582], ["O", "8d", 0.1394, 0.0851, 0.9124], ["O", "8d", 0.1647, 0.1416, 0.197], ["O", "8d", 0.2451, 0.1851, 0.4921]], "relaxed_in": "HSE06", "starting_structure": "a calculated one from the Materials Project"}, "values": {"bulk_modulus_in_HSE06_in_GPa": 68, "shear_modulus_in_HSE06_in_GPa": 44, "Young's_modulus_in_HSE06_in_GPa": 108}, "notes_on_the_results": {"notes": ["Elastic constants in GPa (atoms relaxed under strains of about 1%, x along a and y in the plane of a and b): C₁₁ = 100, C₁₂ = 27.1, C₁₃ = 29.7, C₂₂ = 153, C₂₃ = 60.5, C₃₃ = 149, C₄₄ = 53.5, C₅₅ = 35.8, C₆₆ = 38.6.", "A polycrystal, by Hill's mean: bulk modulus 68.2 GPa, shear modulus 43.8 GPa, Young's modulus 108 GPa, Poisson's ratio 0.24.", "Held at HSE06's lattice and not its own, and with its atoms relaxed, r²SCAN gives a bulk modulus of 58.1 GPa and a shear modulus of 42.2 GPa."]}, "run_times": {"this_calculation": ["r²SCAN relaxation in a fixed cell for the elastic constants, 7 runs (68 atoms, 24 k-points): from 55 s to 82 s (both of those: 5 steps) on 16 vCPUs (AMD EPYC), summing to 8.0 min.", "HSE06 relaxation in a fixed cell for the elastic constants, 6 runs (68 atoms, 2 k-points): from 23 s (4 steps) to 40 s (6 steps) on 16 vCPUs (AMD EPYC), summing to 3.0 min.", "r²SCAN single point for the elastic constants, 6 runs (68 atoms, 2 k-points): 13 to 14 s each on 4 vCPUs (AMD EPYC), summing to 79 s.", "r²SCAN single point for the elastic constants, 6 runs (68 atoms, 24 k-points): 15 s to 1.7 min each on 16 vCPUs, summing to 3.4 min.", "Together these used 3.9 vCPU-hours."]}}